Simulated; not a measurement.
{"material": "Pm-3m BaMoO₃(100) on P6₄22 TaSi₂(0001)", "family": "joints between two conductors", "design": {"substrate": "TaSi2", "film": "BaMoO3", "fit": 1}, "method": "Our DFT code. r²SCAN+rVV10 with PAW at 480 eV and a dipole correction, on two stoichiometric slabs that meet at one interface, in vacuum. Each slab is about 12 Å thick. The learned potential PET-MAD, with D3, thins the strained film, relaxes each slab's far face, and searches the placings of a few stored endings. It moves a magnetic metal, and some other magnets, only as a whole, and those thin as a usual metal does. For up to three pairs of endings, DFT then relaxes up to 6 Å on each side of the interface, with the rest of the film rigid, and the same atoms of each slab alone. The values are those of the pair with the highest work of separation less the cost of its two cuts, which is the potential's less what the bare slabs gain in DFT. The crystals were relaxed once beforehand in VASP's r²SCAN+rVV10, and PET-MAD ranked their faces.", "check_against_measurements": {"summary": "The works were compared with published values for 30 pairs. The 6 pairs of solid elements, whose values rest on estimated surface energies, were 0.27 J/m² off (root mean square), but the 24 of a metal on a carbide, nitride or boride, mostly measured as liquid drops and then raised by 28% (the median by which the solid metals' calculated surface energies exceed their liquids' measured surface tensions), were 1.3 J/m² too high on average, and their differences hardly beat predicting none (1.15 against 1.26 J/m²). The work functions of 41 faces, nearly all of elements, were 0.31 eV off, and 0.11 eV too low on average. Works between other compounds, and the distance, are unchecked. About a fifth of the library was added after this comparison: most of its magnets, ordered alloys and semimetals, every crystal of over 24 atoms, and those with Pr, Nd or a noble gas.", "properties": {"work of separation": {"bar": "missed, with an error in a change of 1.18 J/m², against a bar of 0.45 and 1.44 for predicting no change", "least_change_taken_as_resolved": "1.45 J/m²"}, "contact potential": {"bar": "missed, with an error in a change of 0.41 eV, against a bar of 0.30 and 0.82 for predicting no change", "least_change_taken_as_resolved": "0.45 eV"}}}, "no_result": "The electrons did not reach self-consistency.", "run_times": ["structure search with the learned potential PET-MAD and D3 (180 atoms): 377 s on 16 vCPUs (AMD EPYC).", "r²SCAN+rVV10 relaxation of a slab in our DFT code, 2 runs (90 to 180 atoms): 881 to 3,337 s each on 16 vCPUs (AMD EPYC, Intel Xeon).", "r²SCAN+rVV10 relaxation of a slab in our DFT code (90 atoms): 65 s on 16 vCPUs (AMD EPYC).", "r²SCAN+rVV10 single point of a slab in our DFT code (90 atoms): 100 s on 16 vCPUs (Intel Xeon).", "a step, with no result: 5,123 s on 16 vCPUs (Intel Xeon).", "r²SCAN+rVV10 single point of a slab in our DFT code (180 atoms): 3,135 s on 16 vCPUs (AMD EPYC)."]}